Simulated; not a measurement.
{"formula": "FeRhAs6", "space_group": "C2/m", "property": "altermagnetism and spin splitting", "method": {"name": "r²SCAN", "program": "dft", "known_error": "Its classing of a given order agreed with a second analysis for all 137 antiferromagnets in our tests, so it is as sure as the calculated order and structure."}, "notes": ["In the calculated order, spins are opposed in all of the Fe–Fe pairs at 4.20 Å and in none at 5.94 Å. The real crystal's pattern can be another.", "The remaining notes are on the crystal's structure and ground state.", "r²SCAN puts the magnetic metals Cr, Fe and Co too low in energy beside many of their compounds, so one that has been made can seem unstable, most of all where that element is among its competing phases.", "r²SCAN can give a metal moments that are too large, or that the real one lacks, and can choose the wrong order."], "caution": "Some of these results are doubtful; see the notes after them.", "values": {"is_altermagnet": false, "largest_spin_moment_within_a_sphere_μB": 1.2, "best_other_order_less_best_altermagnet_meV_per_magnetic_atom": -2.6}, "structure": {"cell": {"a": 11.876, "b": 8.405, "c": 8.399, "beta": 134.99}, "sites": [["Fe", "4e", 0.25, 0.25, 0], ["Rh", "4f", 0.25, 0.25, 0.5], ["As", "4i", 0.1439, 0, 0.2957], ["As", "4i", 0.1515, 0, 0.9979], ["As", "8j", 0.0054, 0.3473, 0.6534], ["As", "8j", 0.1532, 0.3524, 0.1476]], "relaxed_in": "r²SCAN", "starting_structure": "a calculated one from the Alexandria database"}, "ground_state": {"method": "r²SCAN", "program": "dft", "energy_above_hull_meV_per_atom": 9, "magnetic_order": "antiferromagnetic"}, "notes_on_the_results": {"notes": ["It isn't an altermagnet, since a translation takes one spin's atoms to the other's, which makes the two spins' bands the same at every k-point. Of the orders that were searched, the best altermagnet lies within 4 meV per Fe of it, which is too close to rank. That compares the best order of each sort on the structure and k-points of the search's rougher runs, and so leaves out what each gains by relaxing.", "The remaining notes are on the crystal's structure and ground state.", "The ground state's bands, in r²SCAN, touch or overlap only slightly, and that functional can close a real gap."]}}